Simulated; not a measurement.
{"formula": "CsLi2CeCl6", "space_group": "R-3", "property": "orbital make-up of the electronic states", "method": {"name": "r²SCAN+U (U = 1 eV on Ce), with Löwdin's projections of the states", "program": "dft", "known_error": "We haven't tested it with a U on an f shell, and without a U another choice of orbitals often changes a share by 10 to 60% of itself, and typically moves a centre by 0.1 eV, or by 0.3 for an early metal's d and 0.7 for a metal's p."}, "notes": ["The DFT code projects the states on free atoms' orbitals, made orthogonal by Löwdin's method, and our own script averages over energy, so counts and shares are approximate.", "A shell's centre is the mean energy of the middle 80% of its filled states, over all its element's atoms, and its marks are the means around their 10% and 90% points. Its count includes its share of the bonds, so a formally empty shell has one too.", "Energies are from the valence-band top, and states are counted down to −12 eV, or −17 for Cs 5p, Ce 5d and Cl 3p. A shell may have gaps between its marks, so its centre is a mean and needn't be a level. Weight in a distant band can pull a mark far out, and the centre too.", "The U lowers the filled states of the shell that it acts on and raises the empty ones, so these figures depend on its size.", "The shares of the highest filled and the lowest empty state are means over any states that are degenerate with them. Those within 0.3 eV can differ, since a flatter band nearby can outweigh that state.", "The rest of the states lies in shells that aren't named, such as most elements' outer s, or in no orbital, as between the atoms. Most metals' empty p shells aren't projected on, so their neighbours' counts and shares take in part of that weight.", "The empty d shell of Cs isn't projected on, so the other atoms' shares take in part of that weight.", "The d shell of Ce is wide enough to take in part of the neighbours' states, so its weight in the filled states can be too high.", "These states are calculated without spin–orbit coupling, which would split Ce 4f and Cs 5p.", "The remaining notes are on the crystal's structure and ground state.", "In our tests on UO₂, CeO₂ and CeF₃, the gap in r²SCAN+U was about 1 to 3 eV too narrow (against the measured gaps in Chen and Kaltsoyannis, J. Phys. Chem. C 126, 11426, 2022; Lukens et al., Chemical Science, 2023; and Itoh et al., Journal of Luminescence, 2009).", "r²SCAN+U can choose the wrong magnetic order, or give one to a crystal that really has none."], "caution": "The crystal's structure or ground state is in some doubt; see the notes after the results.", "values": {"filled_shells": {"Cs 5p": {"electrons_per_atom": 6.0, "centre_eV": -8.05, "lower_mark_eV": -8.1, "upper_mark_eV": -8.0}, "Ce 5d": {"electrons_per_atom": 1.6, "centre_eV": null, "lower_mark_eV": null, "upper_mark_eV": -2.9}, "Ce 4f": {"electrons_per_atom": 1.2, "centre_eV": -0.24, "lower_mark_eV": -2.6, "upper_mark_eV": 0.0}, "Cl 3p": {"electrons_per_atom": 5.6, "centre_eV": -3.06, "lower_mark_eV": -4.0, "upper_mark_eV": -2.4}}, "shares_within_0.3_eV_of_the_valence_band_top_percent": {"Ce 4f": 100}, "shares_within_0.3_eV_of_the_conduction_band_bottom_percent": {"Ce 4f": 96, "Cl 3p": 3, "the rest": 1}, "shares_of_the_highest_filled_state_percent": {"Ce 4f": 100}, "shares_of_the_lowest_empty_state_percent": {"Ce 4f": 96, "Cl 3p": 3, "the rest": 1}, "other_spins_edge_below_the_valence_band_top_eV": 2.25, "other_spins_edge_above_the_conduction_band_bottom_eV": 0.82, "top_and_bottom_have_opposite_spins": false}, "structure": {"cell": {"a": 6.733, "c": 24.96}, "sites": [["Cs", "3a", 0, 0, 0], ["Li", "6c", 0, 0, 0.1717], ["Ce", "3b", 0, 0, 0.5], ["Cl", "18f", 0.0012, 0.3503, 0.442]], "relaxed_in": "r²SCAN+U (U = 1 eV on Ce)", "starting_structure": "a calculated one from the Alexandria database"}, "ground_state": {"method": "r²SCAN+U", "program": "dft", "energy_above_hull_meV_per_atom": 41, "magnetic_order": "ferromagnetic", "kind_of_order_is_decided_in_this_method": false}, "notes_on_the_results": {"notes": ["Part of Ce 5d lies far down, among the s bands, which pull its lower mark down to −15.3 eV, and can pull its centre too, which comes out at −5.25 eV, so neither is given as a value.", "The highest energy at which Cs 5p holds most of the states is −7.99 eV, and the next band begins 3.75 eV above that.", "The remaining notes are on the crystal's structure and ground state.", "The magnetic order is undecided, since the lowest states are too close to rank with confidence.", "The electrons with a U may settle in several states, and this is the lowest that a search found in this cell."]}, "run_times": {"this_property": ["r²SCAN+U single point with density of states (10 atoms, 5×5×5 k-mesh, 10×10×10 k-mesh for the density of states, spin-polarised): 93 s on 16 vCPUs (Intel Xeon)."]}}